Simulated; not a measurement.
{"formula": "C4H4O5N", "space_group": "P-1", "property": "effective masses", "method": {"name": "r²SCAN+rVV10 without spin–orbit coupling or phonons, as the bare bands' conductivity masses, averaged over each edge's carriers at 300 K", "program": "The DFT code and BoltzTraP2 26.3.1"}, "notes": ["A carrier's mass is the harmonic mean over directions.", "The distance to the next band is the least at one k-point, among the states within 0.1 eV of the edge.", "A density-of-states mass gives the effective density of states at 300 K, and can lie under the conductivity mass where a band isn't parabolic.", "Values are capped at 50 mₑ. A heavier mass is only rough, and the interpolation's noise can make it far too light.", "Coordinates of k are in the reciprocal axes of the conventional cell.", "The remaining notes are on the crystal's structure and ground state.", "In a crystal of molecules, the gap in r²SCAN+rVV10 was typically 35 to 45% narrower than by G₀W₀ in our tests."], "values": {"electron_mass_mₑ": 13, "electron_masses_by_direction_mₑ": {"at 3° from [1−10]": 6.7, "at 8° from [110]": 14, "at 5° from the normal to the ab plane": "over 50"}, "electron_density_of_states_mass_mₑ": 9.7, "effective_density_of_conduction_states_at_300_K_per_cm3": 7.6e+20, "conduction_bottom_at": "Γ", "distance_to_the_next_conduction_band_eV": 0.73, "hole_mass_mₑ": 8.4, "hole_masses_by_direction_mₑ": {"at 15° from b": 4.5, "at 20° from [101]": 9.4, "at 19° from [11−1]": 34}, "hole_density_of_states_mass_mₑ": 13, "effective_density_of_valence_states_at_300_K_per_cm3": 1.1e+21, "valence_top_at": "zone-boundary point k = (0, 0, 0.5)", "distance_to_the_next_valence_band_eV": 0.25}, "structure": {"cell": {"a": 5.326, "b": 6.25, "c": 8.6, "alpha": 97.36, "beta": 107.52, "gamma": 106.1}, "sites": [["C", "2i", 0.0212, 0.3128, 0.4186], ["C", "2i", 0.038, 0.0983, 0.3288], ["C", "2i", 0.1761, 0.5901, 0.6588], ["C", "2i", 0.3515, 0.6684, 0.843], ["H", "2i", 0.2745, 0.8978, 0.3407], ["H", "2i", 0.2818, 0.6728, 0.1575], ["H", "2i", 0.2821, 0.1698, 0.0029], ["H", "2i", 0.5041, 0.7032, 0.3348], ["O", "2i", 0.149, 0.012, 0.8042], ["O", "2i", 0.2543, 0.0486, 0.407], ["O", "2i", 0.246, 0.614, 0.9453], ["O", "2i", 0.3155, 0.7053, 0.2776], ["O", "2i", 0.3843, 0.2205, 0.1259], ["N", "2i", 0.1958, 0.4046, 0.5759]], "relaxed_in": "r²SCAN+rVV10", "starting_structure": "a measured one from the Crystallography Open Database"}, "ground_state": {"method": "r²SCAN+rVV10", "program": "dft", "energy_above_hull_meV_per_atom": 157, "magnetic_order": "none"}, "notes_on_the_results": {"notes": ["Electrons, whose edge lies at Γ: 6.66 mₑ at 3° from [1−10], 13.9 at 8° from [110] and 76 at 5° from the normal to the ab plane, with a harmonic mean of 12.8. Their density-of-states mass, with all bands and valleys, is 9.71 mₑ. At the edge's own wavevector, the next band lies 0.98 eV higher. Among the states within 0.1 eV of the edge, that vertical distance falls to about 0.73 eV.", "The remaining notes are on the crystal's structure and ground state.", "Its volume ends 7% smaller than in the measured structure from which it began. The calculation leaves out thermal and zero-point expansion."], "on_the_method": {"known_error": "We have no test on crystals of molecules or on bands as narrow as its electrons' and holes', whose masses depend strongly on the functional, and whose real carriers often hop as small polarons."}}, "run_times": {"this_property": ["r²SCAN+rVV10 single point with band energies, 5 runs (28 atoms, 48 k-points): from 5 s (bands at 1 k-point) to 15 s (bands at 320 k-points) on 16 vCPUs (AMD EPYC), summing to 56 s.", "BoltzTraP2, band interpolation and Boltzmann transport (28 atoms, 3 bands, 391 irreducible k-points): 3 s on 4 vCPUs (AMD EPYC).", "Together these used 15 vCPU-minutes."]}}